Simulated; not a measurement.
{"formula": "Pd3Zn3Al", "space_group": "R-3m", "property": "relaxed structure and formation energy", "method": {"name": "r²SCAN", "program": "dft", "known_error": "On alloys and other crystals with few anions or none in our tests, it missed measured formation enthalpies by 0.05 eV per atom and volumes by 1.5% on average. Its competing phases and elements may have used any of our builds. Put on one zero, their energies agreed within 0.13 meV per atom in nine of ten, but about one magnetic run in fifty ended in another state."}, "notes": ["A learned potential took the relaxation's first steps, and DFT finished it. No distortion of lower symmetry was looked for, except any that an order of spins or orbitals brings, so the crystal may be unstable against one.", "The hull is built from a list of measured and predicted phases of these elements, in the same method. Most of those were relaxed by a learned potential and then loosely by DFT, which in a few left the potential's cell as it was.", "In our tests the cohesive energies of 22 transition metals missed by 0.4 eV per atom on average, and a compound carries its elements' errors in proportion.", "The states at the Fermi level are averaged over about 0.1 eV.", "The formation energy is relative to fcc Pd (ferromagnetic in r²SCAN, unlike the real metal; the moments lower that metal by about 10 meV per Pd atom), hcp Zn and fcc Al.", "Our list of phases has no other structure of this formula, so none was compared."], "structure": {"cell": {"a": 8.45, "c": 5.219}, "sites": [["Pd", "9d", 0.5, 0, 0.5], ["Zn", "9e", 0.5, 0, 0], ["Al", "3a", 0, 0, 0]], "relaxed_in": "r²SCAN", "before_relaxation": {"source": "a calculated one from the Alexandria database", "space_group": "R-3m", "cell": {"a": 8.528, "c": 5.293}, "sites": [["Pd", "9d", 0.5, 0, 0.5], ["Zn", "9e", 0.5, 0, 0], ["Al", "3a", 0, 0, 0]]}}, "values": {"formation_energy_eV_per_atom": -0.544, "energy_above_hull_meV_per_atom": 83, "cohesive_energy_eV_per_atom": 3.45, "band_gap_eV": 0.0, "states_at_fermi_level_per_eV_per_atom": 0.27, "unenhanced_sommerfeld_coefficient_mJ_per_K2_per_mol_of_atoms": 0.64, "density_g_per_cm3": 8.37, "volume_Å3_per_atom": 15.37, "magnetic_order": "none", "dimensions_of_bonding": 3, "is_polar": false, "nearest_neighbours_Å": {"Pd–Al": 2.59, "Pd–Zn": 2.59}, "neighbours": {"Pd": "6 Zn (4 at 2.59 and 2 at 2.61 Å), 2 Al at 2.59 Å and 4 Pd at 3.00 Å [distorted cuboctahedron]", "Zn": "6 Pd (4 at 2.59 and 2 at 2.61 Å), 4 Zn at 3.00 Å and 2 Al at 3.00 Å", "Al": "6 Pd at 2.59 Å and 6 Zn at 3.00 Å"}, "lowest_mixture_of_other_formulas": [{"formula": "PdZn", "space_group": "P4/mmm", "share_of_atoms": 0.429, "formation_energy_eV_per_atom": -0.596, "structure_is_from": "the Materials Project"}, {"formula": "PdAl", "space_group": "P2_13", "share_of_atoms": 0.286, "formation_energy_eV_per_atom": -0.926, "structure_is_from": "the Materials Project"}, {"formula": "PdZn3", "space_group": "I4/mmm", "share_of_atoms": 0.286, "formation_energy_eV_per_atom": -0.376, "structure_is_from": "the Materials Project"}], "energy_above_that_mixture_meV_per_atom": 83}, "notes_on_the_results": {"notes": ["No lower state came from starting with parallel spins."]}, "run_times": {"relaxation_and_ground_state": ["The learned potential PET-MAD, first guess at the structure, which DFT may not use (7 atoms): 16 s on 4 vCPUs (AMD EPYC).", "r²SCAN single point, 5 runs (7 atoms): from 5 s (7×7×7 k-mesh, light settings) to 11 s (10×10×10 k-mesh) on 4 vCPUs (AMD EPYC), summing to 38 s.", "r²SCAN relaxation (7 atoms, 7×7×7 k-mesh, 6 steps): 10 s on 4 vCPUs (AMD EPYC).", "r²SCAN relaxation (7 atoms, 10×10×10 k-mesh, 4 steps): 9 s on 16 vCPUs (AMD EPYC).", "r²SCAN single point with band energies (7 atoms, 8×8×8 k-mesh, bands at 249 k-points): 8 s on 16 vCPUs (AMD EPYC).", "Together these used 8.8 vCPU-minutes."]}}